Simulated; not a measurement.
{"series": "dissociative adsorption, as the face changes (reaction: CH₄(g) → CH₃* + H*; crystal: InN; cover of the other sites: none)", "what_changes": "the face", "about": "These values are gathered from the members' own records, and the series may have further members that aren't given here. A pair of members is compared in the methods that have both. The methods disagree on it if two put it in opposite orders, each by more than any stated margin, and it's otherwise too close to tell if one is within that margin. Signs are counted likewise. A percentage is null where the mean size is within the margin. Agreement between methods doesn't show that they're right.", "quantities": [{"quantity": "the barrier from the lowest earlier minimum on the surface to the saddle, in eV", "methods_and_checks": ["Plane-wave PAW DFT on slabs in the DFT code, with no zero-point terms. A learned potential proposed the structures, r²SCAN+rVV10 converged them, and any other method is a single point on those. This sort of step missed our check against measurements. Against 3 measured activation energies of hydrides' and HCl's sticking on Si(001) and Ge(001), with zero-point terms added and the lowest of our mechanisms for each, r²SCAN+rVV10 was off by 0.33 eV on average (98% of their mean size), and too low in each. On the same structures the error was 0.26 eV (77%) in HSE06-D3(BJ), 0.21 eV (62%) in rev-vdW-DF2, 0.19 eV (57%) in RPBE. An apparent activation energy of sticking is only a rough measure of the saddle's energy from the gas. RPBE has no dispersion term, so can put a state that dispersion binds, as it does a large adsorbed molecule, far too high. The methods' agreement is therefore also counted without it."], "members": [{"member": "(000-1)-2×2 with metal adatoms, at an adatom and the nearest rest atom (bare In and bare N)", "note": "Its own record lists a doubt.", "r²SCAN+rVV10": 0.5, "HSE06-D3(BJ)": 0.53, "rev-vdW-DF2": 0.58, "RPBE": 0.69}, {"member": "(0001)-2×2 with metal adatoms, at an adatom and the nearest rest atom (bare In and bare In)", "note": "Its own record lists a doubt. One of its states has partly filled levels, and so no true spin state.", "r²SCAN+rVV10": 1.75, "HSE06-D3(BJ)": 1.81, "rev-vdW-DF2": 1.7, "RPBE": 1.87}], "agreement": {"margin": 0.03, "all methods but RPBE": {"on_each_member's_sign": {"agree": 2, "disagree": 0}, "on_each_pair's_order": {"agree": 1, "disagree": 0}}, "all methods": {"on_each_member's_sign": {"agree": 2, "disagree": 0}, "on_each_pair's_order": {"agree": 1, "disagree": 0}}, "HSE06-D3(BJ) against r²SCAN+rVV10": {"on_each_member's_sign": {"agree": 2, "disagree": 0}, "on_each_pair's_order": {"agree": 1, "disagree": 0}, "mean_difference": 0.045, "mean_absolute_difference_as_percent_of_the_mean_size": 4.0, "mean_absolute_difference_in_changes_between_members_as_percent_of_their_mean_size": 2.4}, "rev-vdW-DF2 against r²SCAN+rVV10": {"on_each_member's_sign": {"agree": 2, "disagree": 0}, "on_each_pair's_order": {"agree": 1, "disagree": 0}, "mean_difference": 0.015, "mean_absolute_difference_as_percent_of_the_mean_size": 5.8, "mean_absolute_difference_in_changes_between_members_as_percent_of_their_mean_size": 10.4}, "RPBE against r²SCAN+rVV10": {"on_each_member's_sign": {"agree": 2, "disagree": 0}, "on_each_pair's_order": {"agree": 1, "disagree": 0}, "mean_difference": 0.155, "mean_absolute_difference_as_percent_of_the_mean_size": 13.8, "mean_absolute_difference_in_changes_between_members_as_percent_of_their_mean_size": 5.6}}}, {"quantity": "the largest rise on the whole way from the reactants to the products, any desorption included, in eV", "methods_and_checks": ["Plane-wave PAW DFT on slabs in the DFT code, with no zero-point terms. A learned potential proposed the structures, r²SCAN+rVV10 converged them, and any other method is a single point on those. This sort of step missed our check against measurements. Against 3 measured activation energies of hydrides' and HCl's sticking on Si(001) and Ge(001), with zero-point terms added and the lowest of our mechanisms for each, r²SCAN+rVV10 was off by 0.33 eV on average (98% of their mean size), and too low in each. On the same structures the error was 0.26 eV (77%) in HSE06-D3(BJ), 0.21 eV (62%) in rev-vdW-DF2, 0.19 eV (57%) in RPBE. An apparent activation energy of sticking is only a rough measure of the saddle's energy from the gas. RPBE has no dispersion term, so can put a state that dispersion binds, as it does a large adsorbed molecule, far too high. The methods' agreement is therefore also counted without it."], "members": [{"member": "(000-1)-2×2 with metal adatoms, at an adatom and the nearest rest atom (bare In and bare N)", "note": "Its own record lists a doubt.", "r²SCAN+rVV10": 0.5, "HSE06-D3(BJ)": 0.53, "rev-vdW-DF2": 0.58, "RPBE": 0.76}, {"member": "(0001)-2×2 with metal adatoms, at an adatom and the nearest rest atom (bare In and bare In)", "note": "Its own record lists a doubt. One of its states has partly filled levels, and so no true spin state.", "r²SCAN+rVV10": 1.75, "HSE06-D3(BJ)": 1.81, "rev-vdW-DF2": 1.7, "RPBE": 2.04}], "agreement": {"margin": 0.03, "all methods but RPBE": {"on_each_member's_sign": {"agree": 2, "disagree": 0}, "on_each_pair's_order": {"agree": 1, "disagree": 0}}, "all methods": {"on_each_member's_sign": {"agree": 2, "disagree": 0}, "on_each_pair's_order": {"agree": 1, "disagree": 0}}, "HSE06-D3(BJ) against r²SCAN+rVV10": {"on_each_member's_sign": {"agree": 2, "disagree": 0}, "on_each_pair's_order": {"agree": 1, "disagree": 0}, "mean_difference": 0.045, "mean_absolute_difference_as_percent_of_the_mean_size": 4.0, "mean_absolute_difference_in_changes_between_members_as_percent_of_their_mean_size": 2.4}, "rev-vdW-DF2 against r²SCAN+rVV10": {"on_each_member's_sign": {"agree": 2, "disagree": 0}, "on_each_pair's_order": {"agree": 1, "disagree": 0}, "mean_difference": 0.015, "mean_absolute_difference_as_percent_of_the_mean_size": 5.8, "mean_absolute_difference_in_changes_between_members_as_percent_of_their_mean_size": 10.4}, "RPBE against r²SCAN+rVV10": {"on_each_member's_sign": {"agree": 2, "disagree": 0}, "on_each_pair's_order": {"agree": 1, "disagree": 0}, "mean_difference": 0.275, "mean_absolute_difference_as_percent_of_the_mean_size": 24.4, "mean_absolute_difference_in_changes_between_members_as_percent_of_their_mean_size": 2.4}}}, {"quantity": "the saddle's energy from the gas, in eV", "methods_and_checks": ["Plane-wave PAW DFT on slabs in the DFT code, with no zero-point terms. A learned potential proposed the structures, r²SCAN+rVV10 converged them, and any other method is a single point on those. This sort of step missed our check against measurements. Against 3 measured activation energies of hydrides' and HCl's sticking on Si(001) and Ge(001), with zero-point terms added and the lowest of our mechanisms for each, r²SCAN+rVV10 was off by 0.33 eV on average (98% of their mean size), and too low in each. On the same structures the error was 0.26 eV (77%) in HSE06-D3(BJ), 0.21 eV (62%) in rev-vdW-DF2, 0.19 eV (57%) in RPBE. An apparent activation energy of sticking is only a rough measure of the saddle's energy from the gas. RPBE has no dispersion term, so can put a state that dispersion binds, as it does a large adsorbed molecule, far too high. The methods' agreement is therefore also counted without it."], "members": [{"member": "(000-1)-2×2 with metal adatoms, at an adatom and the nearest rest atom (bare In and bare N)", "note": "Its own record lists a doubt.", "r²SCAN+rVV10": 0.3, "HSE06-D3(BJ)": 0.27, "rev-vdW-DF2": 0.42, "RPBE": 0.76}, {"member": "(0001)-2×2 with metal adatoms, at an adatom and the nearest rest atom (bare In and bare In)", "note": "Its own record lists a doubt. One of its states has partly filled levels, and so no true spin state.", "r²SCAN+rVV10": 1.43, "HSE06-D3(BJ)": 1.45, "rev-vdW-DF2": 1.5, "RPBE": 2.04}], "agreement": {"margin": 0.03, "all methods but RPBE": {"on_each_member's_sign": {"agree": 2, "disagree": 0}, "on_each_pair's_order": {"agree": 1, "disagree": 0}}, "all methods": {"on_each_member's_sign": {"agree": 2, "disagree": 0}, "on_each_pair's_order": {"agree": 1, "disagree": 0}}, "HSE06-D3(BJ) against r²SCAN+rVV10": {"on_each_member's_sign": {"agree": 2, "disagree": 0}, "on_each_pair's_order": {"agree": 1, "disagree": 0}, "mean_difference": -0.005, "mean_absolute_difference_as_percent_of_the_mean_size": 2.9, "mean_absolute_difference_in_changes_between_members_as_percent_of_their_mean_size": 4.4}, "rev-vdW-DF2 against r²SCAN+rVV10": {"on_each_member's_sign": {"agree": 2, "disagree": 0}, "on_each_pair's_order": {"agree": 1, "disagree": 0}, "mean_difference": 0.095, "mean_absolute_difference_as_percent_of_the_mean_size": 11.0, "mean_absolute_difference_in_changes_between_members_as_percent_of_their_mean_size": 4.4}, "RPBE against r²SCAN+rVV10": {"on_each_member's_sign": {"agree": 2, "disagree": 0}, "on_each_pair's_order": {"agree": 1, "disagree": 0}, "mean_difference": 0.535, "mean_absolute_difference_as_percent_of_the_mean_size": 61.8, "mean_absolute_difference_in_changes_between_members_as_percent_of_their_mean_size": 13.3}}}, {"quantity": "the adsorption energy, in eV", "methods_and_checks": ["Plane-wave PAW DFT on slabs in the DFT code, with no zero-point terms. A learned potential proposed the structures, r²SCAN+rVV10 converged them, and any other method is a single point on those. This sort of step missed our check against measurements. Against 3 measured activation energies of hydrides' and HCl's sticking on Si(001) and Ge(001), with zero-point terms added and the lowest of our mechanisms for each, r²SCAN+rVV10 was off by 0.33 eV on average (98% of their mean size), and too low in each. On the same structures the error was 0.26 eV (77%) in HSE06-D3(BJ), 0.21 eV (62%) in rev-vdW-DF2, 0.19 eV (57%) in RPBE. An apparent activation energy of sticking is only a rough measure of the saddle's energy from the gas. RPBE has no dispersion term, so can put a state that dispersion binds, as it does a large adsorbed molecule, far too high. The methods' agreement is therefore also counted without it."], "members": [{"member": "(000-1)-2×2 with metal adatoms, at an adatom and the nearest rest atom (bare In and bare N)", "note": "Its own record lists a doubt.", "r²SCAN+rVV10": -0.2, "HSE06-D3(BJ)": -0.26, "rev-vdW-DF2": -0.16, "RPBE": 0.07}, {"member": "(0001)-2×2 with metal adatoms, at an adatom and the nearest rest atom (bare In and bare In)", "note": "Its own record lists a doubt. One of its states has partly filled levels, and so no true spin state.", "r²SCAN+rVV10": -0.32, "HSE06-D3(BJ)": -0.36, "rev-vdW-DF2": -0.2, "RPBE": 0.17}], "agreement": {"margin": 0.03, "all methods but RPBE": {"on_each_member's_sign": {"agree": 2, "disagree": 0}, "on_each_pair's_order": {"agree": 1, "disagree": 0}}, "all methods": {"on_each_member's_sign": {"agree": 0, "disagree": 2}, "on_each_pair's_order": {"agree": 0, "disagree": 1}}, "HSE06-D3(BJ) against r²SCAN+rVV10": {"on_each_member's_sign": {"agree": 2, "disagree": 0}, "on_each_pair's_order": {"agree": 1, "disagree": 0}, "mean_difference": -0.05, "mean_absolute_difference_as_percent_of_the_mean_size": 19.2, "mean_absolute_difference_in_changes_between_members_as_percent_of_their_mean_size": 16.7}, "rev-vdW-DF2 against r²SCAN+rVV10": {"on_each_member's_sign": {"agree": 2, "disagree": 0}, "on_each_pair's_order": {"agree": 1, "disagree": 0}, "mean_difference": 0.08, "mean_absolute_difference_as_percent_of_the_mean_size": 30.8, "mean_absolute_difference_in_changes_between_members_as_percent_of_their_mean_size": 66.7}, "RPBE against r²SCAN+rVV10": {"on_each_member's_sign": {"agree": 0, "disagree": 2}, "on_each_pair's_order": {"agree": 0, "disagree": 1}, "mean_difference": 0.38, "mean_absolute_difference_as_percent_of_the_mean_size": 146.2, "mean_absolute_difference_in_changes_between_members_as_percent_of_their_mean_size": 183.3}}}, {"quantity": "the reaction energy, in eV", "methods_and_checks": ["Plane-wave PAW DFT on slabs in the DFT code, with no zero-point terms. A learned potential proposed the structures, r²SCAN+rVV10 converged them, and any other method is a single point on those. This sort of step missed our check against measurements. Against 3 measured activation energies of hydrides' and HCl's sticking on Si(001) and Ge(001), with zero-point terms added and the lowest of our mechanisms for each, r²SCAN+rVV10 was off by 0.33 eV on average (98% of their mean size), and too low in each. On the same structures the error was 0.26 eV (77%) in HSE06-D3(BJ), 0.21 eV (62%) in rev-vdW-DF2, 0.19 eV (57%) in RPBE. An apparent activation energy of sticking is only a rough measure of the saddle's energy from the gas. RPBE has no dispersion term, so can put a state that dispersion binds, as it does a large adsorbed molecule, far too high. The methods' agreement is therefore also counted without it."], "members": [{"member": "(000-1)-2×2 with metal adatoms, at an adatom and the nearest rest atom (bare In and bare N)", "note": "Its own record lists a doubt.", "r²SCAN+rVV10": -2.28, "HSE06-D3(BJ)": -2.55, "rev-vdW-DF2": -2.02, "RPBE": -1.85}, {"member": "(0001)-2×2 with metal adatoms, at an adatom and the nearest rest atom (bare In and bare In)", "note": "Its own record lists a doubt. One of its states has partly filled levels, and so no true spin state.", "r²SCAN+rVV10": -0.35, "HSE06-D3(BJ)": -0.42, "rev-vdW-DF2": -0.15, "RPBE": 0.3}], "agreement": {"margin": 0.03, "all methods but RPBE": {"on_each_member's_sign": {"agree": 2, "disagree": 0}, "on_each_pair's_order": {"agree": 1, "disagree": 0}}, "all methods": {"on_each_member's_sign": {"agree": 1, "disagree": 1}, "on_each_pair's_order": {"agree": 1, "disagree": 0}}, "HSE06-D3(BJ) against r²SCAN+rVV10": {"on_each_member's_sign": {"agree": 2, "disagree": 0}, "on_each_pair's_order": {"agree": 1, "disagree": 0}, "mean_difference": -0.17, "mean_absolute_difference_as_percent_of_the_mean_size": 12.9, "mean_absolute_difference_in_changes_between_members_as_percent_of_their_mean_size": 10.4}, "rev-vdW-DF2 against r²SCAN+rVV10": {"on_each_member's_sign": {"agree": 2, "disagree": 0}, "on_each_pair's_order": {"agree": 1, "disagree": 0}, "mean_difference": 0.23, "mean_absolute_difference_as_percent_of_the_mean_size": 17.5, "mean_absolute_difference_in_changes_between_members_as_percent_of_their_mean_size": 3.1}, "RPBE against r²SCAN+rVV10": {"on_each_member's_sign": {"agree": 1, "disagree": 1}, "on_each_pair's_order": {"agree": 1, "disagree": 0}, "mean_difference": 0.54, "mean_absolute_difference_as_percent_of_the_mean_size": 41.1, "mean_absolute_difference_in_changes_between_members_as_percent_of_their_mean_size": 11.4}}}]}